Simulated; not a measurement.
{"formula": "RhSbP", "space_group": "P2_1/c", "property": "relaxed structure and formation energy", "method": {"name": "r²SCAN", "program": "dft", "known_error": "On compounds other than oxides and halides in our tests, it missed measured formation enthalpies by 0.06 eV per atom and volumes by 1.6% on average. Its competing phases and elements may have used any of our builds. Put on one zero, their energies agreed within 0.13 meV per atom in nine of ten, but about one magnetic run in fifty ended in another state."}, "notes": ["A learned potential took the relaxation's first steps, and DFT finished it. No distortion of lower symmetry was looked for, except any that an order of spins or orbitals brings, so the crystal may be unstable against one.", "The values with spin–orbit coupling rest on a further run, with no atom moved. All the others leave it out.", "The hull is built from a list of measured and predicted phases of these elements, in the same method. Most of those were relaxed by a learned potential and then loosely by DFT, which in a few left the potential's cell as it was.", "In our tests the cohesive energies of 22 transition metals missed by 0.4 eV per atom on average, and a compound carries its elements' errors in proportion.", "The formation energy is relative to fcc Rh, rhombohedral Sb and black P (measured enthalpies usually start from red P or else from white P, which lies higher).", "Our list of phases has no other structure of this formula, so none was compared."], "caution": "Some of these results are doubtful; see the notes after them.", "structure": {"cell": {"a": 6.239, "b": 6.199, "c": 6.256, "beta": 113.52}, "sites": [["Rh", "4e", 0.2058, 0.0158, 0.2032], ["Sb", "4e", 0.3421, 0.6237, 0.1402], ["P", "4e", 0.1488, 0.1364, 0.8273]], "relaxed_in": "r²SCAN", "before_relaxation": {"source": "a calculated one from the Alexandria database", "space_group": "P2_1/c", "cell": {"a": 6.271, "b": 6.235, "c": 6.293, "beta": 113.52}, "sites": [["Rh", "4e", 0.2057, 0.0162, 0.203], ["Sb", "4e", 0.3421, 0.6243, 0.1403], ["P", "4e", 0.1492, 0.1374, 0.8275]]}}, "values": {"formation_energy_eV_per_atom": -0.626, "energy_above_hull_meV_per_atom": 0, "cohesive_energy_eV_per_atom": 4.42, "band_gap_eV": 0.54, "gap_is_direct": false, "least_direct_gap_eV": 0.57, "density_g_per_cm3": 7.65, "volume_Å3_per_atom": 18.49, "magnetic_order": "none", "formation_energy_with_spin_orbit_eV_per_atom": -0.623, "band_gap_with_spin_orbit_eV": 0.5, "least_direct_gap_with_spin_orbit_eV": 0.53, "dimensions_of_bonding": 3, "is_polar": false, "nearest_neighbours_Å": {"Rh–P": 2.34, "Sb–P": 2.56}, "neighbours": {"Rh": "3 P (1 at 2.34, 1 at 2.36 and 1 at 2.37 Å), 3 Sb (2 at 2.66 and 1 at 2.68 Å) and 1 Rh at 2.81 Å", "Sb": "2 P at 2.56 and 3.29 Å and 3 Rh (2 at 2.66 and 1 at 2.68 Å) [3 more P at 3.44 to 3.54 Å]", "P": "3 Rh (1 at 2.34, 1 at 2.36 and 1 at 2.37 Å) and 2 Sb at 2.56 and 3.29 Å"}, "shortest_distances_of_other_pairs_Å": {"Sb–Sb": 3.47}, "lowest_mixture_of_other_formulas": [{"formula": "RhP2", "space_group": "P2_1/c", "share_of_atoms": 0.5, "formation_energy_eV_per_atom": -0.741, "structure_is_from": "the Materials Project"}, {"formula": "RhSb2", "space_group": "P2_1/c", "share_of_atoms": 0.5, "formation_energy_eV_per_atom": -0.505, "structure_is_from": "the Materials Project"}], "energy_above_that_mixture_meV_per_atom": -4}, "notes_on_the_results": {"notes": ["With a gap as narrow as this crystal's, r²SCAN can put the wrong valley lowest, as it does in Ge.", "Through its 3 P, Rh shares an edge with 1 Rh, and corners with 4 Rh (Rh–P–Rh 127 to 129°). That count leaves out Sb.", "The relaxed crystal is itself among the listed phases, one built by analogy with a form of RhSbAs.", "No moments survive from a start with parallel spins.", "The band gap is indirect, from a point near k = (0.41, 0.49, −0.56) to the zone-boundary point k = (0.5, 0, 0). The least direct gap lies at a point near k = (0.42, 0.48, −0.55). Here k is in the reciprocal axes of the conventional cell.", "Without spin–orbit coupling, a narrow gap in r²SCAN of a compound of Sb, Te, Hg or Tl can be too wide as well as too narrow."]}, "run_times": {"relaxation_and_ground_state": ["The learned potential PET-MAD, first guess at the structure, which DFT may not use (12 atoms): 11 s on 4 vCPUs (AMD EPYC).", "r²SCAN single point, 4 runs (12 atoms): from 11 s (56 k-points) to 17 s (48 k-points, spin-polarised) on 4 vCPUs (AMD EPYC), summing to 60 s.", "r²SCAN relaxation (12 atoms, 96 k-points, 7 steps): 11 s on 16 vCPUs (AMD EPYC).", "r²SCAN single point with band energies, 3 runs (12 atoms, 5×5×5 k-mesh): from 8 s (bands at 48 k-points) to 12 s (bands at 180 k-points) on 16 vCPUs (AMD EPYC), summing to 30 s.", "r²SCAN single point with band energies, 3 runs (12 atoms, 5×5×5 k-mesh): from 11 s (bands at 18 k-points) to 11 s (bands at 17 k-points) on 4 vCPUs (AMD EPYC), summing to 33 s.", "r²SCAN+SOC single point with band energies (12 atoms, 56 k-points, bands at 16 k-points): 13 s on 16 vCPUs (AMD EPYC).", "Together these used 21 vCPU-minutes."]}}